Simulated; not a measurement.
{"formula": "K3Na(SO3)2", "space_group": "P-3m1", "property": "spin–orbit splittings at the band edges", "method": {"name": "r²SCAN with spin–orbit coupling", "program": "dft", "known_error": "In our tests on 11 semiconductors with no atom heavier than tellurium, r²SCAN's split-off energies were typically 5% under the measured ones (in Carrier and Wei, arXiv:cond-mat/0403409), while its gaps are usually too narrow, and its spin splittings have had only one test against measurement (Sakano et al., arXiv:1205.3005)."}, "notes": ["The bands, and so the gap, were made self-consistent with spin–orbit coupling, with no atom moved.", "The crystal has an inversion, which with time reversal keeps every level twofold, so no band's spins are split.", "The remaining notes are on the crystal's structure and ground state.", "The gap in r²SCAN is typically 20 to 30% too narrow, by our tests."], "values": {"r²SCAN_gap_without_the_coupling_eV": 5.18, "r²SCAN_gap_with_the_coupling_eV": 5.18, "valence_top_at": "Γ", "conduction_bottom_at": "K", "valence_spin_splitting_meV": 0, "valence_spin_splitting_coefficient_α_eV_Å": 0, "conduction_spin_splitting_meV": 0, "conduction_spin_splitting_coefficient_α_eV_Å": 0}, "structure": {"cell": {"a": 5.721, "c": 6.859}, "sites": [["K", "1a", 0, 0, 0], ["K", "2d", "1/3", "2/3", 0.3306], ["Na", "1b", 0, 0, 0.5], ["S", "2d", "1/3", "2/3", 0.8018], ["O", "6i", 0.1917, 0.8083, 0.7127]], "relaxed_in": "r²SCAN", "starting_structure": "a calculated one from the Alexandria database"}, "ground_state": {"method": "r²SCAN", "program": "dft", "energy_above_hull_meV_per_atom": 81, "magnetic_order": "none"}, "notes_on_the_results": {"notes": ["Without the coupling, neither edge is a threefold level that lies clear of the other bands, so no split-off energy is given."]}, "run_times": {"this_property": ["r²SCAN+SOC single point with band energies (12 atoms, 4×4×4 k-mesh, with a search for the band edges over many further k-points): 6 s on 16 vCPUs (Intel Xeon)."]}}